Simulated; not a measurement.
{"formula": "BiF5", "space_group": "I4/m", "property": "Seebeck coefficient against doping and temperature", "of": {"carriers": "holes"}, "method": {"name": "Boltzmann equation at a constant relaxation time, on HSE06's bands with spin–orbit coupling", "program": "The DFT code and BoltzTraP2 26.3.1", "known_error": "In our only tests with gaps over 1 eV in r²SCAN, on three oxides and TiCoSb, whose gaps reach 2.2 eV, it fell short of all 14 measured coefficients, typically by a third. Our tests had bands that were fitted to HSE06's levels at fewer k-points."}, "notes": ["Each mass is that of one parabolic band with as many holes and the same conductivity or Seebeck coefficient.", "The values without an axis are for grains of all orientations side by side.", "While one sign of carrier conducts, the coefficient depends on how the relaxation time changes with energy, and not on its length. The second set of values has scattering in proportion to the density of states, which in doped crystals missed measurements by more, nearly always falling short, and sometimes had the wrong sign.", "Doping only moves the Fermi level in the static crystal's bands, which is crude at 10²¹ per cm³. Phonon drag and polarons are left out, and whether the crystal can be so doped or so heated isn't calculated.", "The remaining notes are on the crystal's structure and ground state.", "The gap of a halide in r²SCAN+rVV10 is typically 25 to 35% too narrow, by our tests."], "caution": "Some of these results are doubtful; see the notes after them.", "values": {"net_doping_per_cm3": [1e+18, 1e+19, 1e+20, 1e+21], "seebeck_coefficient_microvolt_per_K": {"300 K": [846, 647, 449, 251], "600 K": [890, 691, 493, 293], "900 K": [916, 718, 520, 321]}, "seebeck_coefficient_with_scattering_by_density_of_states_microvolt_per_K": {"300 K": [812, 613, 416, 223], "600 K": [871, 672, 474, 276], "900 K": [899, 701, 502, 304]}, "seebeck_coefficient_by_axis_microvolt_per_K": {"a": {"300 K": [850, 652, 454, 255], "600 K": [890, 692, 493, 294], "900 K": [913, 715, 516, 317]}, "c": {"300 K": [810, 611, 413, 217], "600 K": [881, 683, 484, 288], "900 K": [945, 747, 548, 352]}}, "conductivity_over_relaxation_time_1e18_per_ohm_m_s": {"300 K": [0.0047, 0.047, 0.47, 4.7], "600 K": [0.0038, 0.038, 0.38, 3.7], "900 K": [0.0029, 0.029, 0.29, 2.9]}, "conductivity_over_relaxation_time_by_axis_1e18_per_ohm_m_s": {"a": {"300 K": [0.0062, 0.062, 0.62, 6.3], "600 K": [0.0052, 0.052, 0.52, 5.1], "900 K": [0.0039, 0.039, 0.39, 3.9]}, "c": {"300 K": [0.0016, 0.016, 0.16, 1.5], "600 K": [0.0011, 0.011, 0.11, 1.0], "900 K": [0.00085, 0.0085, 0.085, 0.83]}}, "fermi_level_below_the_valence_band_top_eV": {"300 K": [-0.19, -0.13, -0.07, -0.01], "600 K": [-0.44, -0.32, -0.2, -0.07], "900 K": [-0.7, -0.52, -0.34, -0.16]}, "conductivity_mass_in_electron_masses": {"300 K": [6.0, 6.0, 6.0, 6.0], "600 K": [7.4, 7.4, 7.4, 7.5], "900 K": [9.7, 9.7, 9.7, 9.9]}, "seebeck_mass_in_electron_masses": {"300 K": [15, 15, 15, 15], "600 K": [11, 11, 11, 10], "900 K": [8.8, 8.8, 8.8, 8.6]}, "highest_power_factor_over_relaxation_time_1e10_W_per_m_K2_s": {"300 K": 30, "600 K": 32, "900 K": 29}, "doping_at_that_power_factor_per_cm3": {"300 K": 1e+21, "600 K": 1e+21, "900 K": 1e+21}, "seebeck_coefficient_at_that_power_factor_microvolt_per_K": {"300 K": 251, "600 K": 293, "900 K": 321}, "gap_of_these_bands_eV": 4.15}, "structure": {"cell": {"a": 6.29, "c": 4.26}, "sites": [["Bi", "2a", 0, 0, 0], ["F", "2b", 0, 0, 0.5], ["F", "8h", 0.1019, 0.2955, 0]], "relaxed_in": "r²SCAN+rVV10", "starting_structure": "a measured one from the Crystallography Open Database"}, "ground_state": {"method": "r²SCAN+rVV10", "program": "dft", "energy_above_hull_meV_per_atom": 0, "magnetic_order": "none"}, "notes_on_the_results": {"notes": ["The holes are so heavy that they may hop rather than move in bands, which the calculation assumes.", "HSE06's levels were calculated at every k-point. A rough fit to them, from r²SCAN's bands, served only to choose the first of those k-points.", "The bands have a gap of 4.15 eV, against a gap of 2.79 eV in r²SCAN with spin–orbit coupling.", "Within 0.3 eV of their top, the valence bands have maxima at the zone-boundary point k = (0.5, 0.5, 0) (2 valleys) and at a point near k = (0.5, 0.5, 0.33) (4 valleys, 0.24 eV lower). Here k is in the reciprocal axes of the conventional cell. Valleys with a barrier of under 15 meV between them count as one. Where two bands cross, the interpolation can make the crossing look like a valley.", "The sums count the calculated bands' states within 1.2 eV of the band edges, with BoltzTraP2's limit on the Fermi function's argument (fd._FD_XMAX) set to 60. For the second set, our script finds the mean squared velocity at each energy in bins of 0.005 meV, on up to eight randomly shifted k-meshes.", "BoltzTraP2 interpolated the bands from 243 k-points that symmetry leaves distinct, and misses further points near the edges by about 1 meV. As a check, the sums were repeated with those further points in the interpolation, with other random shifts. That changes the given tables of Seebeck coefficients and conductivities by 1% or less, with a coefficient's size taken as at least 86 μV/K and at most 500.", "The highest power factor is sought among the dopings of 10¹⁷ to 10²¹ per cm³ that give the coefficient the carriers' own sign, and leave the Fermi level within 0.5 eV of the gap. At 300, 600 and 900 K it is still rising at one of those limits.", "The remaining notes are on the crystal's structure and ground state.", "Its volume ends 8% smaller than in the measured structure from which it began. The calculation leaves out thermal and zero-point expansion.", "Learned potentials relaxed some other structures of this formula and put them higher, and DFT didn't calculate them, so one may still be lower."]}, "run_times": {"this_property": ["r²SCAN single point, 2 runs (6 atoms): 6 s (108 k-points) and 7 s (500 k-points) on 4 vCPUs (AMD EPYC).", "r²SCAN single point with band energies, 2 runs (6 atoms, 108 k-points): 6 s (bands at 16 k-points) and 7 s (bands at 108 k-points) on 4 vCPUs (AMD EPYC).", "r²SCAN+SOC single point with band energies, 3 runs (6 atoms, 108 k-points): from 7 s (bands at 75 k-points) to 10 s (bands at 106 k-points) on 16 vCPUs (AMD EPYC), summing to 25 s.", "r²SCAN+SOC single point with band energies (6 atoms, 108 k-points, bands at 15 k-points): 10 s on 4 vCPUs (AMD EPYC).", "Gaussian-process model of a hybrid's correction to the bands, 5 runs: 1 to 3 s each on 4 vCPUs, summing to 10 s.", "HSE06+SOC single point with band energies, 6 runs (6 atoms, 81 k-points, light settings): from 33 s (bands at 20 k-points) to 4.1 min (bands at 244 k-points) on 16 vCPUs, summing to 7.9 min.", "BoltzTraP2, band interpolation and Boltzmann transport, 2 runs (6 atoms, 9 bands): 26 s (243 irreducible k-points) and 27 s (283 irreducible k-points) on 4 vCPUs (AMD EPYC).", "BoltzTraP2, band interpolation and search for valleys (6 atoms, 9 bands, 243 irreducible k-points): 4 s on 4 vCPUs (AMD EPYC).", "Together these used 2.3 vCPU-hours."]}}